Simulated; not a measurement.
{"formula": "KCu7CdO2(SeO3)2Cl9", "space_group": "C2/m", "property": "effective masses", "method": {"name": "r²SCAN without spin–orbit coupling or phonons, as the bare bands' conductivity masses, averaged over each edge's carriers at 300 K", "program": "The DFT code and BoltzTraP2 26.3.1"}, "notes": ["A carrier's mass is the harmonic mean over directions.", "The distance to the next band is the least at one k-point, among the states within 0.1 eV of the edge.", "The moments are held in their order, which a real crystal may have lost at 300 K. Another order, even of nearly the same energy, can halve or double a heavy mass.", "Values are capped at 50 mₑ. A heavier mass is only rough, and the interpolation's noise can make it far too light.", "Coordinates of k are in the reciprocal axes of the conventional cell.", "The remaining notes are on the crystal's structure and ground state.", "r²SCAN binds monovalent Cu in oxides too weakly against divalent Cu and the metal, by about 0.1 eV for each Cu atom in our test against measurement. So it makes Cu₂O unstable against CuO and Cu, though the real one is stable. r²SCAN binds monovalent Cu in halides too weakly against divalent Cu and the metal, by 0.3 to 0.5 eV for each Cu atom in our tests against measurement. So it makes the real CuCl, CuBr and CuI unstable, and halides with less Cu too stable.", "r²SCAN can choose the wrong magnetic order, or give one to a crystal that really has none."], "caution": "Some of these results are doubtful; see the notes after them.", "structure": {"cell": {"a": 15.255, "b": 8.769, "c": 15.563, "beta": 90.4}, "sites": [["K", "4i", 0.0014, 0, 0.25], ["Cu", "4i", 0.3333, 0, 0.7495], ["Cu", "4i", 0.4523, 0, 0.9088], ["Cu", "4i", 0.4527, 0, 0.5914], ["Cu", "8j", 0.2268, 0.3223, 0.0911], ["Cu", "8j", 0.2274, 0.3225, 0.4087], ["Cd", "2a", 0, 0, 0], ["Cd", "2c", 0, 0, 0.5], ["O", "4i", 0.3327, 0, 0.8729], ["O", "4i", 0.3342, 0, 0.6265], ["O", "4i", 0.4312, 0, 0.4524], ["O", "4i", 0.4317, 0, 0.0437], ["O", "8j", 0.2148, 0.3523, 0.9535], ["O", "8j", 0.2156, 0.3527, 0.544], ["Se", "4i", 0.3323, 0, 0.4014], ["Se", "4i", 0.3349, 0, 0.099], ["Cl", "4i", 0.1374, 0, 0.599], ["Cl", "4i", 0.1412, 0, 0.8981], ["Cl", "4i", 0.4922, 0, 0.7581], ["Cl", "8j", 0.0647, 0.2159, 0.3995], ["Cl", "8j", 0.0738, 0.2038, 0.0988], ["Cl", "8j", 0.2453, 0.2605, 0.2546]], "relaxed_in": "r²SCAN", "starting_structure": "a measured one from the Crystallography Open Database"}, "values": {"electron_mass_mₑ": 5.9, "electron_masses_by_direction_mₑ": {"along b": 3.5, "along a": 6.2, "along c": 16}, "electron_density_of_states_mass_mₑ": 4.2, "effective_density_of_conduction_states_at_300_K_per_cm3": 2.2e+20, "conduction_bottom_at": "Γ", "distance_to_the_next_conduction_band_of_its_spin_eV": 0.01, "hole_mass_mₑ": 5.2, "hole_masses_by_direction_mₑ": {"along b": 2.5, "along a": 6.1, "along c": "over 50"}, "hole_density_of_states_mass_mₑ": 7.4, "effective_density_of_valence_states_at_300_K_per_cm3": 5.1e+20, "valence_top_at": "zone-boundary point k = (0.5, 0.5, 0)", "distance_to_the_next_valence_band_of_its_spin_eV": 0.02}, "ground_state": {"method": "r²SCAN", "program": "dft", "energy_above_hull_meV_per_atom": 11, "magnetic_order": "antiferromagnetic"}, "notes_on_the_results": {"notes": ["Holes, whose edge lies at the zone-boundary point k = (0.5, 0.5, 0): 2.51 mₑ along b, 6.06 along a and 74 along c, with a harmonic mean of 5.20. Their density-of-states mass, with all bands and valleys, is 7.41 mₑ. At the edge's own wavevector, the next band of its spin lies 0.06 eV lower. Among the states within 0.1 eV of the edge, that vertical distance falls to about 0.02 eV.", "HSE06 puts the valence top at zone-boundary point k = (0.5, 0.5, −0.5), so the holes' masses may differ from these.", "The gap of these bands, 0.74 eV, is well under HSE06's, 2.89, but HSE06 can overstate the gaps of such compounds, so either may be the nearer.", "The remaining notes are on the crystal's structure and ground state.", "The crystal's relaxation began in space group P6_3/mmc with 56 atoms in the primitive cell, and didn't keep that symmetry.", "Without a U, the gap in r²SCAN of a compound with moments on an open d shell can be several times too narrow."], "on_the_method": {"known_error": "We have no test on magnets or on bands as narrow as its electrons' and holes', whose masses depend strongly on the functional, and whose real carriers often hop as small polarons."}}, "run_times": {"this_property": ["r²SCAN single point with band energies, 11 runs (56 atoms, 50 k-points, spin-polarised): from 2.5 min (bands at 1 k-point) to 20 min (bands at 108 k-points) on 16 vCPUs (Intel Xeon), summing to 2.1 h.", "BoltzTraP2, band interpolation and Boltzmann transport (56 atoms, 32 bands, 371 irreducible k-points): 8 s on 4 vCPUs (AMD EPYC).", "Together these used 34 vCPU-hours."]}}